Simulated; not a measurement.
{"formula": "Sm3Cu3Sb4", "space_group": "I-43d", "property": "band gap under pressure", "method": {"name": "r²SCAN, from cells of slightly less and more volume with the shape and atoms relaxed, at 0 K", "program": "our DFT code", "known_error": "In our tests of r²SCAN on nine mostly stiff crystals without moments, the gap's dE/d ln V was on average 1.0 eV from the measured one and its dE/dP 7 meV per GPa, though a soft crystal's error per GPa can be many times that; none of those tests used our PAW files with 4f in the core."}, "notes": ["With 4f held in the core, the band edges are those of the other electrons, and the real crystal may have a 4f level between them.", "The slopes leave out spin–orbit coupling, which can change them.", "The remaining notes are on the crystal's structure and ground state.", "Sm is calculated as trivalent, with its 4f electrons held in the core, so their moment and levels are left out. Its PAW file is pslibrary's, regenerated with an added f projector that was set by agreement with VASP.", "Sm's empty 4f level may really lie below the conduction band, and narrow the gap.", "With spin–orbit coupling a gap in r²SCAN is usually too narrow, so it needn't be nearer the real one than the gap without.", "The ground state's values with spin–orbit coupling are our DFT code's without it, plus the changes that VASP finds in r²SCAN, since our DFT code can't add it with our PAW files that hold 4f electrons in the core."], "caution": "Some of these results are doubtful; see the notes after them.", "structure": {"cell": {"a": 9.663}, "sites": [["Sm", "12a", 0.375, 0, 0.25], ["Cu", "12b", 0.875, 0, 0.25], ["Sb", "16c", 0.0786, 0.0786, 0.0786]], "relaxed_in": "r²SCAN", "starting_structure": "a calculated one from the Materials Project"}, "values": {"gap_slope_with_pressure_meV_per_GPa": -1.3, "gap_slope_with_log_volume_eV": 0.11, "least_direct_gap_slope_with_log_volume_eV": -0.7, "hydrostatic_bulk_modulus_GPa": 80.7}, "ground_state": {"method": "r²SCAN", "program": "our DFT code", "energy_above_hull_meV_per_atom": 0, "band_gap_eV": 0.36, "band_gap_with_spin_orbit_eV": 0.25, "magnetic_order_without_4f_moments": "none"}, "notes_on_the_results": {"notes": ["With 1% less and more volume (steps of 0.01 in ln V), and the shape and atoms relaxed, the pressure changes by +0.82 and −0.79 GPa, which is a bulk modulus of 80.7 GPa.", "The r²SCAN gap changes by −1 meV when squeezed and by +1 meV when stretched, so dE/d ln V is 0.11 eV and dE/dP is −1.3 meV per GPa.", "The least direct gap changes by +7 meV when squeezed and by −7 meV when stretched, so its dE/d ln V is −0.70 eV and its dE/dP is 8.7 meV per GPa.", "A slope of under 1 eV in the volume is within the method's error, so even its sign is unsure.", "The remaining notes are on the crystal's structure and ground state.", "The ground state's band edges weren't searched for again with spin–orbit coupling, so its gap with that may be too wide.", "Without spin–orbit coupling, a narrow gap in r²SCAN of a compound of Sb, Te, Hg or Tl can be too wide as well as too narrow."]}, "run_times": {"this_property": ["Our DFT code, r²SCAN relaxation in a fixed cell, 3 runs (20 atoms, 5×5×5 k-mesh): from 18 s (1 step) to 24 s (2 steps) on 16 vCPUs (AMD EPYC), summing to 64 s.", "Our DFT code, r²SCAN single point with band energies, 3 runs (20 atoms, 4×4×4 k-mesh, bands at 10 k-points): 36 to 39 s each on 4 vCPUs (AMD EPYC), summing to 1.9 min.", "Together these used 25 vCPU-minutes."]}}